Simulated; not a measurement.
{"formula": "Tl2Cu2MnBr6", "space_group": "C2/m", "property": "refractive index and optical absorption", "method": {"name": "r²SCAN+U+rVV10 by independent particles, moved to HSE06's gap, without excitons, local fields, phonons or spin–orbit coupling", "program": "dft", "known_error": "We have no test on magnets, and in our tests on 54 other crystals with direct gaps over 1.2 eV, it missed the refractive index measured below the gap by 3% on average."}, "notes": ["In a magnet one shift for all transitions is crude, and those within an ion's own shell, which colour many such crystals, are missing. If p, d or f levels of Tl form a band edge, spin–orbit coupling mixes them, which can brighten a weak or forbidden transition, though not one that parity forbids, and can shrink the spread between polarisations.", "Spin–orbit coupling, which is left out, narrows the band gap by an estimated 0.10 eV, and may move the onsets by as much.", "The onsets share the error of HSE06's gap. In our tests on 44 magnetic insulators of 3d metals, HSE06 missed the measured gap, mostly an edge of absorption, by 0.7 eV on average, and was usually too wide.", "The remaining notes are on the crystal's structure and ground state.", "r²SCAN binds monovalent Cu in halides too weakly against divalent Cu and the metal, by 0.3 to 0.5 eV for each Cu atom in our tests against measurement. So it makes the real CuCl, CuBr and CuI unstable, and halides with less Cu too stable.", "In our tests on five chlorides and bromides, the gap in r²SCAN with a U was up to 1.5 eV too narrow.", "r²SCAN+U+rVV10 can choose the wrong magnetic order, or give one to a crystal that really has none."], "structure": {"cell": {"a": 13.457, "b": 7.437, "c": 7.445, "beta": 124.56}, "sites": [["Tl", "4i", 0.2554, 0, 0.7336], ["Cu", "4i", 0.4401, 0, 0.2815], ["Mn", "2a", 0, 0, 0], ["Br", "4i", 0.238, 0, 0.1657], ["Br", "8j", 0.0498, 0.2435, 0.3013]], "relaxed_in": "r²SCAN+U+rVV10 (U = 1.7 eV on Mn)", "starting_structure": "a calculated one from the Alexandria database"}, "values": {"refractive_index_at_long_wavelengths": 2.11, "electronic_permittivity": 4.46, "refractive_index_at_589_nm": 2.2, "refractive_index_at_589_nm_by_polarisation": {"at 3° from c": 2.18, "along b": 2.2, "perpendicular to the bc plane": 2.22}, "birefringence_at_long_wavelengths": 0.037, "birefringence_at_589_nm": 0.04, "abbe_number": 17, "onset_of_direct_absorption_at_1_per_μm_eV": 3.44, "onset_above_band_gap_eV": 0.21, "onset_of_direct_absorption_at_10_per_μm_eV": 3.91, "direct_absorption_at_589_nm_per_μm": 0, "efficiency_of_an_ideal_solar_cell_0.5_μm_thick_by_direct_absorption_percent": 1.5}, "ground_state": {"method": "r²SCAN+U+rVV10", "program": "dft", "energy_above_hull_meV_per_atom": 69, "magnetic_order": "antiferromagnetic"}, "notes_on_the_results": {"notes": ["Every transition is moved up by 1.15 eV, which makes the least direct gap 3.23 eV, as in HSE06. That is also its band gap.", "The transition across r²SCAN+U+rVV10's least direct gap is forbidden or nearly so: its Kane energy 2|p|²/m is under 0.01 eV. The first transition at that point whose mean Kane energy is 1 eV or more lies 2.24 eV higher.", "Some polarisation reaches 1 per μm at 3.39 eV, and at 3.76 eV all of them do, a spread of 0.36 eV. The first polarisation lies along b and the last at 19° from c, 90° apart.", "Up to 10 eV, the mean ε₂, smoothed by 0.1 eV, has peaks of 3.7 at 4.6 eV and 6.5 at 7.3 eV."]}, "run_times": {"this_property": ["HSE06 single point with band energies (22 atoms, 12 k-points, bands at 7 k-points, spin-polarised): 77 s on 32 vCPUs (Intel Xeon).", "r²SCAN+U+rVV10 single point with independent-particle optics (22 atoms, 64 k-points, 240 bands, k·p interpolation between the k-points, spin-polarised): 3.8 min on 16 vCPUs (Intel Xeon).", "r²SCAN+U+rVV10 single point with independent-particle optics (22 atoms, 64 k-points, 1 k-point for the optics, 50 empty bands, spin-polarised): 2.8 min on 16 vCPUs (Intel Xeon).", "Together these used 2.4 vCPU-hours."]}}